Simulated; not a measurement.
{"formula": "BaTcBr6", "space_group": "C2/m", "property": "band gap", "method": {"name": "HSE06, without phonons or spin–orbit coupling", "program": "dft", "known_error": "In our one test on a magnet of a 4d or 5d metal HSE06's gap was about 2 eV wider than the measured one, and in 44 magnetic insulators of 3d metals it missed by 0.7 eV on average."}, "notes": ["Whether the gap is direct is judged in the zone of the magnetic cell, which is twice as large as the crystal's primitive cell and folds its bands.", "The remaining notes are on the crystal's structure and ground state.", "r²SCAN+rVV10 can choose the wrong magnetic order, or give one to a crystal that really has none."], "caution": "The crystal's structure or ground state is in some doubt; see the notes after the results.", "values": {"band_gap_eV": 2.22, "gap_type": "indirect", "least_direct_gap_eV": 2.38}, "structure": {"cell": {"a": 8.096, "b": 9.995, "c": 6.394, "beta": 108.53}, "sites": [["Ba", "2a", 0, 0, 0], ["Tc", "2d", 0, 0.5, 0.5], ["Br", "4i", 0.2112, 0, 0.5657], ["Br", "8j", 0.1147, 0.3247, 0.7895]], "relaxed_in": "r²SCAN+rVV10", "starting_structure": "a calculated one from the Alexandria database"}, "ground_state": {"method": "r²SCAN+rVV10", "program": "dft", "energy_above_hull_meV_per_atom": 37, "band_gap_eV": 1.43, "magnetic_order": "antiferromagnetic"}, "notes_on_the_results": {"notes": ["The remaining notes are on the crystal's structure and ground state.", "The crystal's relaxation moved far from the starting structure.", "The crystal's structure is within 0.1 Å of space group R-3m.", "The crystal's strongest bonds, judged by their lengths, formed chains before its relaxation, and now form a three-dimensional network."]}, "run_times": {"this_property": ["HSE06 single point with band energies (16 atoms, 18 k-points, bands at 5 k-points, spin-polarised): 76 s on 16 vCPUs (Intel Xeon)."]}}